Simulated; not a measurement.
{"formula": "C8H16Ba2O14", "space_group": "P-1", "property": "orbital make-up of the electronic states", "method": {"name": "r²SCAN+rVV10, with Löwdin's projections of the states", "program": "our DFT code", "known_error": "In our tests on 61 crystals, our DFT code and VASP agreed within 0.05 eV on a centre and 1 point on a share nine times in ten, but another choice of orbitals often changes a share by 10 to 60% of itself, and typically moves a centre by 0.1 eV, or by 0.3 for an early metal's d and 0.7 for a metal's p."}, "notes": ["Our DFT code projects the states on free atoms' orbitals, made orthogonal by Löwdin's method, and our own script averages over energy, so counts and shares are approximate.", "A shell's centre is the mean energy of the middle 80% of its filled states, over all its element's atoms, and its marks are the means around their 10% and 90% points. Its count includes its share of the bonds, so a formally empty shell has one too.", "What a shell has below the lowest energy that is counted, as in the 2s bands of N, O and F, is left out, so its count can be short.", "Energies are from the valence-band top, and states are counted down to −12 eV, or −17 for Ba 5p. A shell may have gaps between its marks, so its centre is a mean and needn't be a level. Weight in a distant band can pull a mark far out, and the centre too.", "The shares of the highest filled and the lowest empty state are means over any states that are degenerate with them. Those within 0.3 eV can differ, since a flatter band nearby can outweigh that state.", "The rest of the states lies in shells that aren't named, such as most elements' outer s, or in no orbital, as between the atoms. Most metals' empty p shells aren't projected on, so their neighbours' counts and shares take in part of that weight.", "The empty d shell of Ba is projected on for the shares, and not for the counts.", "The d shell of Ba is wide enough to take in part of the neighbours' states, so its weight in the filled states can be too high.", "These states are calculated without spin–orbit coupling, which would split Ba 5p.", "The remaining notes are on the crystal's structure and ground state.", "The gap in r²SCAN+rVV10 is typically 20 to 30% too narrow, by our tests."], "values": {"filled_shells": {"Ba 5p": {"electrons_per_atom": 6.0, "centre_eV": -10.06, "lower_mark_eV": -10.3, "upper_mark_eV": -8.4}, "H 1s": {"electrons_per_atom": 0.4, "centre_eV": -6.14, "lower_mark_eV": -8.1, "upper_mark_eV": -2.4}, "C 2p": {"electrons_per_atom": 2.2, "centre_eV": -4.75, "lower_mark_eV": -8.5, "upper_mark_eV": -1.2}, "O 2p": {"electrons_per_atom": 4.9, "centre_eV": -3.11, "lower_mark_eV": -7.2, "upper_mark_eV": -0.6}}, "shares_within_0.3_eV_of_the_valence_band_top_percent": {"O 2p": 76, "C 2p": 18, "Ba 5d": 2, "H 1s": 1, "the rest": 3}, "shares_within_0.3_eV_of_the_conduction_band_bottom_percent": {"C 2p": 57, "O 2p": 29, "Ba 5d": 2, "H 1s": 2, "the rest": 11}, "shares_of_the_highest_filled_state_percent": {"O 2p": 73, "C 2p": 22, "the rest": 4}, "shares_of_the_lowest_empty_state_percent": {"C 2p": 55, "O 2p": 27, "Ba 5d": 4, "H 1s": 1, "the rest": 13}}, "structure": {"cell": {"a": 6.256, "b": 7.873, "c": 8.888, "alpha": 104.29, "beta": 103.46, "gamma": 106.18}, "sites": [["Ba", "2i", 0.1492, 0.2654, 0.4223], ["H", "2i", 0.1867, 0.7239, 0.9758], ["H", "2i", 0.1842, 0.145, 0.8334], ["H", "2i", 0.2215, 0.3791, 0.0557], ["H", "2i", 0.2353, 0.0638, 0.9746], ["H", "2i", 0.2734, 0.8965, 0.4221], ["H", "2i", 0.3704, 0.0398, 0.6004], ["H", "2i", 0.3884, 0.0173, 0.2026], ["H", "2i", 0.4497, 0.7764, 0.7615], ["C", "2i", 0.1107, 0.5715, 0.9376], ["C", "2i", 0.1605, 0.4967, 0.081], ["C", "2i", 0.1678, 0.4879, 0.7864], ["C", "2i", 0.3185, 0.6394, 0.2459], ["O", "2i", 0.1648, 0.027, 0.856], ["O", "2i", 0.1736, 0.5782, 0.6853], ["O", "2i", 0.1979, 0.334, 0.7606], ["O", "2i", 0.2232, 0.9589, 0.51], ["O", "2i", 0.3718, 0.8117, 0.2611], ["O", "2i", 0.3857, 0.1403, 0.2016], ["O", "2i", 0.3797, 0.5809, 0.3624]], "relaxed_in": "r²SCAN+rVV10", "starting_structure": "a measured one from the Crystallography Open Database"}, "ground_state": {"method": "r²SCAN+rVV10", "program": "our DFT code", "energy_above_hull_meV_per_atom": 88, "magnetic_order": "none"}, "notes_on_the_results": {"notes": ["The highest energy at which Ba 5p holds most of the states is −9.69 eV, and the next band begins 0.90 eV above that."]}, "run_times": {"this_property": ["Our DFT code, r²SCAN+rVV10 single point with density of states, 2 runs (40 atoms, 60 k-points, 560-point k-mesh for the density of states): 87 s to 1.8 min each on 16 vCPUs (AMD EPYC).", "Of these, the runs added for the analysis of the shells (methods run: r²SCAN+rVV10) used 23 vCPU-minutes.", "Of these, the runs added for the analysis of the band edges (methods run: r²SCAN+rVV10) used 28 vCPU-minutes.", "A calculation may also rest on runs that weren't added for it."]}}